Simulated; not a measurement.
{"subject": "Segregation of Zn in place of Al to the Σ5 (310)[001] symmetric tilt boundary of RuAl (CsCl type)", "series": ["Guests in place of Al at the Σ5 (310)[001] symmetric tilt boundary of RuAl (CsCl type), in which the guest changes", "Zn in place of Al at the grain boundaries of RuAl (CsCl type), in which the boundary changes"], "method": "Plane-wave PAW r²SCAN, at a cutoff of 450 eV, with no spin–orbit coupling, zero-point energy or entropy. The periodic cell has 156 sites and one guest for every 0.84 nm² of the boundary, 8.9 Å from its images. Its size is fixed, and its second boundary, whose atoms are held, is 12.5 Å away. The learned potential PET-MAD proposed forms at the boundary from 46 starts. r²SCAN relaxed 6 of those forms, mostly the likeliest to be lowest. The perfect crystal, in a cell of 128 sites, was searched likewise. Throughout, the perfect crystal included, the guest replaces one Al atom. It may prefer another sort of site, which isn't compared here. A guest beside a vacancy wasn't tried, and a large one may lie lower there. Relaxations ran to 0.015 eV/Å, looser than the program's default, on 4 k-points with a Gaussian smearing of 0.25 eV. Each energy is a single point on 26 k-points, at a smearing of 0.15 eV, with a search for lower electronic states, extrapolated to no smearing. In those the program solves a few k-points and interpolates to the rest, which isn't its default, and the search's trials take a coarser mesh. The other cells' meshes are about as dense. The other methods are such single points on r²SCAN's lowest structures, scaled to their own volume of RuAl: PBEsol (360 eV, lengths × 0.9975) and RPBE (360 eV, lengths × 1.0131). Neighbours are an element's atoms up to 1.25 times as far as its nearest. A segregation energy is a form's energy less that of the guest's lowest form in the perfect crystal, so a negative one means that the boundary binds it. Whether the guest would dissolve or precipitate isn't tested.", "known_errors": "In our tests on 6 cases in conducting compounds, twice the area moved the lowest segregation energy by 0.03 eV on average (3% of the mean size, and at most 0.05 eV), and the change in the work of separation by 0.02 eV on average (2% of the mean size, and at most 0.03 eV). Harder searches on other potentials found a form over 0.05 eV lower, in the bulk or at the boundary, in 1 of 20 random cases, and on the faces in 1 of 20. The wider cells were of NiAl, RuAl and TiN, the searches were in those, ZrN and TaN, and neither had a silicide or an antisite.", "lab_check": "Too few measurements could be compared to pass or fail our segregation energies in conducting compounds. Against the only one, a loosely measured free energy in NiAl, r²SCAN bound the guest too strongly, by 438% of the measured size.", "clean_boundary": {"method": "r²SCAN", "crystal": "CsCl type", "sigma": 5, "disorientation_deg": 36.87, "energy_J_m2": 1.424, "excess_volume_A": 0.25, "work_of_separation_J_m2": 3.66, "roomiest_hole_radius_A": 2.05, "roomiest_hole_radius_in_the_bulk_A": 1.67, "repeat_in_coincidence_cells": 1, "found_by": "A search of 759 trials on interatomic potentials, ranked by the learned PET-MAD, varied the grains' slide, the boundary's number of atoms and its repeat, at the crystal's composition. r²SCAN relaxed the lowest candidates, and this is the lowest of those that ended soundly, or the simplest that ties with it."}, "in_the_perfect_crystal": [{"form": "in place of Al", "r²SCAN": {"site_without_the_guest": {"neighbours": "8 Ru at a mean 2.58 Å and 6 Al at a mean 2.98 Å", "Voronoi_volume_A3": 13.3}, "guest_to_neighbours_A": {"Ru": [2.58, 2.58, 2.58, 2.58, 2.58, 2.58, 2.58, 2.58], "Al": [2.99, 2.99, 2.99, 2.99, 2.99, 2.99]}, "guest_Voronoi_volume_A3": 13.3, "largest_move_of_the_host_A": 0.01, "guest_Bader_charge_e": 0.3}}], "at_the_boundary": [{"form": "in place of Al, 0.6 Å from the plane (the roomiest site)", "such_places_per_nm2": 3.55, "r²SCAN": {"site_without_the_guest": {"neighbours": "4 Ru at a mean 2.52 Å and 6 Al at a mean 2.82 Å", "Voronoi_volume_A3": 15.2}, "guest_to_neighbours_A": {"Al": [2.53, 2.65, 2.73, 2.95, 2.97, 2.97], "Ru": [2.54, 2.54, 2.68, 2.68, 3.15, 3.15]}, "guest_Voronoi_volume_A3": 15.4, "largest_move_of_the_host_A": 0.05, "guest_Bader_charge_e": 0.11, "segregation_energy_eV": -0.69}}, {"form": "in place of Al, 2.0 Å from the plane", "such_places_per_nm2": 3.55, "r²SCAN": {"site_without_the_guest": {"neighbours": "6 Ru at a mean 2.54 Å and 6 Al at a mean 2.91 Å", "Voronoi_volume_A3": 13.8}, "guest_to_neighbours_A": {"Al": [2.5, 2.75, 2.86, 2.97, 2.97], "Ru": [2.52, 2.52, 2.57, 2.57, 2.64, 2.64]}, "guest_Voronoi_volume_A3": 14.0, "largest_move_of_the_host_A": 0.04, "guest_Bader_charge_e": -0.13, "segregation_energy_eV": -0.57}}, {"form": "in place of Al, 0.9 Å from the plane", "such_places_per_nm2": 3.55, "r²SCAN": {"site_without_the_guest": {"neighbours": "7 Ru at a mean 2.54 Å and 5 Al at a mean 2.97 Å", "Voronoi_volume_A3": 13.5}, "guest_to_neighbours_A": {"Ru": [2.54, 2.54, 2.54, 2.54, 2.56, 2.56, 2.75], "Al": [2.61, 2.91, 2.95, 2.95, 3.23]}, "guest_Voronoi_volume_A3": 13.8, "largest_move_of_the_host_A": 0.06, "guest_Bader_charge_e": 0.09, "segregation_energy_eV": -0.46}}, {"form": "in place of Al, 1.5 Å from the plane (the tightest site)", "such_places_per_nm2": 3.55, "r²SCAN": {"site_without_the_guest": {"neighbours": "7 Ru at a mean 2.50 Å and 5 Al at a mean 2.96 Å", "Voronoi_volume_A3": 13.0}, "guest_to_neighbours_A": {"Ru": [2.44, 2.49, 2.49, 2.55, 2.55, 2.59, 2.59], "Al": [2.72, 2.83, 2.97, 2.97, 3.27]}, "guest_Voronoi_volume_A3": 13.3, "largest_move_of_the_host_A": 0.06, "guest_Bader_charge_e": 0.19, "segregation_energy_eV": -0.15}}, {"form": "in place of Al, 3.2 Å from the plane", "such_places_per_nm2": 3.55, "r²SCAN": {"site_without_the_guest": {"neighbours": "8 Ru at a mean 2.61 Å and 6 Al at a mean 2.95 Å", "Voronoi_volume_A3": 13.4}, "guest_to_neighbours_A": {"Ru": [2.56, 2.56, 2.56, 2.57, 2.64, 2.64, 2.71, 2.71], "Al": [2.7, 2.8, 2.99, 2.99, 3.1, 3.16]}, "guest_Voronoi_volume_A3": 13.5, "largest_move_of_the_host_A": 0.03, "guest_Bader_charge_e": 0.29, "segregation_energy_eV": -0.13}}, {"form": "in place of Al, 2.6 Å from the plane", "such_places_per_nm2": 3.55, "r²SCAN": {"site_without_the_guest": {"neighbours": "8 Ru at a mean 2.59 Å and 5 Al at a mean 2.97 Å", "Voronoi_volume_A3": 13.4}, "guest_to_neighbours_A": {"Ru": [2.55, 2.55, 2.58, 2.58, 2.64, 2.64, 2.67, 2.68, 3.1], "Al": [2.68, 2.99, 2.99, 3.11, 3.17]}, "guest_Voronoi_volume_A3": 13.6, "largest_move_of_the_host_A": 0.09, "guest_Bader_charge_e": 0.31, "segregation_energy_eV": -0.09}}], "lowest_form": {"segregation_energy_eV": {"r²SCAN": -0.69, "PBEsol": -0.67, "RPBE": -0.7}, "agreement": "The methods agree on the sign. In r²SCAN, PBEsol and RPBE the boundary binds the guest. They span 0.03 eV, or 4% of the largest."}, "cohesion": {"method": "The cell is parted at the weakest cut that was found for the clean boundary (others may be as weak) by 13 Å of vacuum, with a dipole correction, and relaxed. The change in the work of separation is the guest's energy on the faces less that in its lowest form at the boundary (Rice and Wang's measure), so a positive one strengthens it and a negative one embrittles it. This is ideal brittle parting, with no plasticity, and it matters only as far as the guest gathers there. r²SCAN relaxed 3 of the potential's forms on the faces.", "lab_check": "Too few measurements could be compared to pass or fail our changes to cohesion in conducting compounds. r²SCAN had the right sign for 0 of 2 guests that mechanical tests find to strengthen NiAl's boundaries, or for 2 of 2 with the guest left where the cut finds it. No other compound was checked.", "doubts": ["Some of these results are doubtful; see the notes after them."], "with_the_guest_in_its_lowest_form_on_or_just_under_either_face": {"form": "in place of Al, 1.0 Å beneath the outermost plane of a face that ends in Ru, though open to the vacuum", "r²SCAN": {"site_without_the_guest": {"neighbours": "5 Ru at a mean 2.56 Å and 4 Al at a mean 2.99 Å"}, "guest_to_neighbours_A": {"Ru": [2.54, 2.54, 2.57, 2.57, 2.93], "Al": [2.96, 2.98, 2.98, 3.08]}, "largest_move_of_the_host_A": 0.07, "guest_Bader_charge_e": 0.25, "change_in_work_function_eV": 0.0, "segregation_energy_eV": -0.86}, "change_in_work_of_separation_eV_per_guest": {"r²SCAN": -0.17, "PBEsol": -0.06, "RPBE": -0.19}, "at_this_coverage": {"r²SCAN": {"J_m2": -0.03, "percent_of_the_clean_work": -0.9}}, "agreement": "The methods agree on the sign. In r²SCAN, PBEsol and RPBE it lowers the work of separation of the boundary. They span 0.13 eV, or 68% of the largest."}, "with_the_guest_left_where_that_cut_finds_it": {"form": "in place of Al, 0.1 Å beyond the outermost plane of a face that ends in Al", "r²SCAN": {"site_without_the_guest": {"neighbours": "4 Ru at a mean 2.47 Å and 4 Al at a mean 2.96 Å"}, "guest_to_neighbours_A": {"Ru": [2.55, 2.55, 2.55, 2.55], "Al": [2.97, 2.97, 2.97, 3.04]}, "largest_move_of_the_host_A": 0.04, "guest_Bader_charge_e": 0.18, "change_in_work_function_eV": 0.03, "segregation_energy_eV": -0.79}, "change_in_work_of_separation_eV_per_guest": {"r²SCAN": -0.1, "PBEsol": -0.09, "RPBE": -0.19}, "at_this_coverage": {"r²SCAN": {"J_m2": -0.02, "percent_of_the_clean_work": -0.5}}, "agreement": "The methods agree on the sign. In r²SCAN, PBEsol and RPBE it lowers the work of this parting, which isn't the easiest. They span 0.10 eV, or 53% of the largest."}, "notes_on_the_results": {"doubts": ["In r²SCAN, PBEsol and RPBE, on the faces, the cell without the guest is magnetic, and the guest can change its moments."]}}, "structure": {"about": "The lowest form at the boundary, relaxed in r²SCAN, in Å, from the guest outwards. The boundary is normal to z.", "cell": [[8.949, 0.0, 0.0], [0.0, 9.433, 0.0], [0.0, 0.0, 25.033]], "atoms": "Zn 0.00 0.00 0.00; Al 0.00 0.79 2.41; Ru -1.49 0.79 -1.90; Ru 1.49 0.79 -1.90; Al 0.00 -2.30 1.31; Ru -1.50 -2.10 -0.72; Ru 1.50 -2.10 -0.72; Al 0.00 2.53 -1.02; Al 0.00 -1.08 -2.74; Al -2.96 -0.04 -0.12; Al 2.97 -0.04 -0.12; Ru -1.49 2.55 1.09; Ru 1.49 2.55 1.09; Ru -1.49 -1.19 3.01; Ru 1.49 -1.19 3.01; Al -2.98 0.79 2.41; Al 2.98 0.79 2.41; Al -2.98 -2.32 1.32; Al 2.98 -2.32 1.32; Al -2.97 2.55 -1.03; Al 2.97 2.55 -1.03; Al 0.00 1.87 -3.76; Al 2.98 -1.08 -2.76; Al -2.98 -1.08 -2.76; Al 0.00 -3.74 -2.06; Al 0.00 3.46 3.10; Ru 0.00 4.66 0.15; Ru -1.49 1.67 4.14; Ru 1.49 1.67 4.14; Ru -1.49 3.73 -2.70; Ru 1.49 3.73 -2.70; Ru 1.49 -0.06 -4.65; Ru -1.49 -0.06 -4.65; Ru 1.49 -4.14 2.15; Ru -1.49 -4.14 2.15; Ru -4.47 0.80 -1.87; Ru -4.47 -2.07 -0.72; Ru -1.49 -2.86 -3.82; Ru 1.49 -2.86 -3.82; Al 0.00 -0.26 5.00; Al 0.00 -3.04 4.08; Al -2.98 1.87 -3.75; Al 2.98 1.87 -3.75; Al -2.98 -3.74 -2.05; Al 2.98 -3.74 -2.05; Ru -4.47 2.53 1.08; Al -2.98 3.46 3.09; Al 2.98 3.46 3.09; Ru -4.47 -1.19 3.00; Ru 2.98 4.67 0.15; Ru -2.98 4.67 0.15; Al -2.98 -0.26 5.00; Al 2.98 -0.26 5.00; Al -2.98 -3.04 4.08; Al 2.99 -3.04 4.08; Al 0.00 -1.88 -5.69; Ru -4.47 1.67 4.14; Ru -4.47 3.73 -2.70; Ru 4.47 -0.06 -4.65; Ru 1.49 2.80 -5.63; Ru -1.49 2.80 -5.63; Ru 4.47 -4.15 2.15; Ru 1.49 -2.11 5.95; Ru -1.49 -2.11 5.95; Ru -4.47 -2.86 -3.82; Al 0.00 2.65 6.01; Al 0.00 0.87 -6.51; Al 0.00 4.64 -4.67; Al 2.98 -1.88 -5.69; Al -2.98 -1.88 -5.69; Ru -1.49 4.49 4.95; Ru 1.49 4.49 4.95; Ru 1.49 0.72 6.89; Ru -1.49 0.72 6.89; Al 2.98 2.65 6.00; Al -2.98 2.65 6.00; Al 2.98 0.87 -6.51; Al -2.98 0.87 -6.51; Al 2.98 4.64 -4.66; Al -2.98 4.64 -4.66; Ru 4.47 2.79 -5.62; Ru 1.49 -3.81 -6.57; Ru -1.49 -3.81 -6.57; Ru -4.47 -2.11 5.95; Ru 1.49 -0.96 -7.57; Ru -1.49 -0.96 -7.57; Al 0.00 -4.03 6.83; Al 0.00 -1.13 7.85; Ru -4.47 4.49 4.95; Ru 4.47 0.72 6.89; Al 0.00 3.79 -7.52; Al 2.98 -4.03 6.83; Al 2.98 -1.13 7.85; Al -2.98 -4.03 6.83; Al -2.98 -1.13 7.85; Ru 1.49 1.86 -8.37; Ru -1.49 1.86 -8.37; Ru 1.49 3.57 7.87; Ru -1.49 3.57 7.87; Ru 4.47 -3.80 -6.57; Ru 4.47 -0.96 -7.57; Al 0.00 -2.87 -8.43; Al 0.00 1.65 8.76; Al 2.98 3.79 -7.52; Al -2.99 3.79 -7.52; Ru 1.49 -3.06 8.70; Ru -1.49 -3.06 8.70; Al 2.98 -2.87 -8.44; Al -2.98 -2.87 -8.44; Al 2.98 1.65 8.76; Al -2.98 1.65 8.76; Al 0.00 0.08 -9.43; Ru 4.47 1.86 -8.37; Ru 4.47 3.57 7.87; Al 2.98 0.08 -9.43; Al -2.98 0.08 -9.43; Ru 1.49 -0.22 9.81; Ru -1.49 -0.22 9.81; Ru 4.47 -3.06 8.70; Al 0.00 2.74 -10.10; Ru 1.49 -1.75 -10.37; Ru -1.49 -1.75 -10.37; Al 0.00 -2.18 10.47; Ru 1.49 -4.72 -9.51; Ru -1.49 -4.72 -9.51; Al 0.00 4.59 9.76; Ru 4.47 -0.22 9.81; Al 2.98 2.74 -10.10; Al -2.98 2.74 -10.10; Ru 1.49 2.71 10.64; Ru -1.49 2.71 10.64; Al 2.98 -2.18 10.47; Al -2.98 -2.18 10.47; Al 2.98 4.59 9.76; Al -2.98 4.59 9.76; Ru 4.47 -1.75 -10.37; Al 0.00 0.96 11.47; Ru 4.47 -4.72 -9.51; Ru 1.49 1.01 -11.45; Ru -1.49 1.01 -11.45; Al 0.00 -3.57 -11.20; Ru 4.47 2.71 10.64; Al 2.98 0.96 11.47; Al -2.98 0.96 11.47; Al 2.98 -3.57 -11.20; Al -2.98 -3.57 -11.20; Ru 4.47 1.01 -11.45; Ru 0.00 -1.13 -12.36; Ru 1.49 -3.85 11.81; Ru -1.49 -3.85 11.81; Ru 2.98 -1.13 -12.36; Ru -2.98 -1.13 -12.36; Al 0.00 3.55 12.41; Ru 4.47 -3.85 11.81; Al 2.98 3.55 12.41; Al -2.98 3.55 12.41"}, "run_times": ["relaxations with the learned potential PET-MAD, which propose the guest's sites, 3 runs (128 to 156 atoms): 40 to 132 s each on 16 vCPUs (AMD EPYC, Intel Xeon).", "r²SCAN relaxation, 10 runs (128 to 156 atoms): 93 to 276 s each on 8 vCPUs (AMD EPYC).", "r²SCAN single point, with a search for lower electronic states, in the DFT code (128 atoms): 162 s on 16 vCPUs (AMD EPYC).", "r²SCAN single point, with a search for lower electronic states, in the DFT code, 12 runs (128 to 156 atoms): 29 to 248 s each on one H200.", "PBEsol stresses of the perfect crystal, for its lattice, in the DFT code (2 atoms): 5 s on 16 vCPUs (AMD EPYC).", "PBEsol single point, with a search for lower electronic states, in the DFT code, 2 runs (128 to 156 atoms): 19 to 26 s each on one H100.", "PBEsol single point, with a search for lower electronic states, in the DFT code, 5 runs (128 to 156 atoms): 17 to 104 s each on one H200.", "RPBE stresses of the perfect crystal, for its lattice, in the DFT code (2 atoms): 5 s on 16 vCPUs (AMD EPYC).", "RPBE single point, with a search for lower electronic states, in the DFT code, 5 runs (128 to 156 atoms): 21 to 76 s each on one H200.", "RPBE single point, with a search for lower electronic states, in the DFT code, 2 runs (128 to 156 atoms): 20 to 21 s each on one H100.", "r²SCAN relaxation, in which at least one calculation stopped for want of memory: 240 s on 8 vCPUs (AMD EPYC).", "r²SCAN relaxation, 2 runs (156 atoms): 448 to 633 s each on 16 vCPUs (AMD EPYC).", "r²SCAN relaxation, 6 runs (156 atoms): 20 to 31 s each on one H200.", "r²SCAN single point, with a search for lower electronic states, in the DFT code (156 atoms): 3,758 s on 32 vCPUs (AMD EPYC).", "r²SCAN single point, with a search for lower electronic states, in the DFT code (156 atoms): 201 s on one H100."]}